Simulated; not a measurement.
{"formula": "LiCoO2", "space_group": "R-3m", "property": "an insulator's quasiparticle gap, as photoemission measures it", "method": {"name": "G₀W₀, starting from the crystal as relaxed in r²SCAN+U (U = 2.3 eV on Co)", "program": "dft", "settings": {"start": "r²SCAN"}, "as_run": ["G₀W₀ from r²SCAN, by the DFT code, on the structure that r²SCAN+U relaxed in the DFT code, with the screening's full dependence on frequency and without spin–orbit coupling or phonons."], "by_quantity": ["band gap, least direct gap: G₀W₀ from r²SCAN"], "in_general": "One step of many-body perturbation theory corrects a starting functional's band edges for screened exchange and correlation. Excitons, phonons and spin–orbit coupling, which usually lower absorption edges, are left out. Started from r²SCAN it averaged 0.1 eV above 24 simple solids' measured gaps, and started from HSE06 0.3, scattering by 0.2. From r²SCAN, shallow filled d levels left gaps too narrow, by 1.4 eV in CuCl and 0.5 in ZnO, probably partly because our basis is incomplete. The DFT code calculates the quasiparticle levels. Our own scripts extrapolate them in plane waves and k-points, interpolate the corrections onto the crystal's denser bands, and for heavy atoms may estimate spin–orbit coupling from its effect in r²SCAN."}, "caution": "Some of these results are doubtful; see the notes after them.", "structure": {"cell": {"a": 2.807, "c": 14.002}, "sites": [["Li", "3a", 0, 0, 0], ["Co", "3b", 0, 0, 0.5], ["O", "6c", 0, 0, 0.2398]], "relaxed_in": "r²SCAN+U (U = 2.3 eV on Co)", "starting_structure": "a measured one from the Crystallography Open Database"}, "values": {"band_gap_by_G₀W₀_from_r²SCAN_in_eV": 2.95, "least_direct_gap_by_G₀W₀_from_r²SCAN_in_eV": 2.99, "excess_of_the_least_direct_gap_over_the_band_gap_by_G₀W₀_from_r²SCAN_in_eV": 0.04}, "notes_on_the_results": {"notes": ["G₀W₀ from r²SCAN, by the DFT code, on the structure that r²SCAN+U relaxed in the DFT code, with the screening's full dependence on frequency and without spin–orbit coupling or phonons.", "Band gap by G₀W₀: 2.95 eV, indirect, from a point near k = (0.15, 0.07, 1.36) to a point near k = (0.27, 0, 1.14). At their nearest, the two edges' k-points lie 0.28 Å⁻¹ apart. The least direct gap is 2.99 eV, at a point near k = (0.25, 0.01, 1.11). Other k-points, in another valley or along a flat band, lie so near an edge in energy that whether the gap is direct is too close to tell. Taken at face value, the valence band is 0.03 eV lower at a point near k = (0.22, 0, 0.89) than at a point near k = (0.15, 0.07, 1.36). Here k is in the reciprocal axes of the conventional cell.", "In r²SCAN, G₀W₀'s two edge states lie 1.92 eV apart. With bare exact exchange in place of r²SCAN's exchange and correlation they would lie 16.9 eV apart, so screening takes back 14.0 eV. The quasiparticles' weights Z are 0.68 at the top and 0.69 at the bottom.", "Convergence: 256 k-points, with the screening and the empty bands cut off at 100 eV, give an unconverged 3.14 eV. Extrapolating the mesh, from 128 and 256 points, changes that by 0.00 eV. Extrapolating the basis, by runs with harder PAW files and cutoffs of up to 600 eV on a coarser mesh, changes it by −0.19 eV. An edge lies between the mesh's points, where the correction is interpolated. The numerical error is about ±0.09 eV, mostly from the basis.", "If the gap lies between d levels of Co, it is among the least sure in GW, and two starts can differ by over 0.5 eV. "], "on_the_method": {"caveats": ["An edge lies between the mesh's points, where the correction is interpolated. The numerical error is about ±0.09 eV, mostly from the basis."], "uncertainty_of_the_calculation": {"band gap": "0.09 eV"}}}, "run_times": {"this_calculation": ["G₀W₀@r²SCAN quasiparticle energies with their ground state, 6 runs (4 atoms): from 3 s (16 k-points, 88 bands, 100 eV screening cutoff) to 6.8 min (16 k-points, 1,079 bands, 600 eV screening cutoff) on 4 vCPUs (Intel Xeon), summing to 12 min.", "r²SCAN+U single point with band energies (4 atoms, 1,323 k-points, bands at 23 k-points): 3 s on 4 vCPUs (Intel Xeon).", "Together these used 49 vCPU-minutes."]}}